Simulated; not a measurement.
{"formula": "K4NaF6", "space_group": "R-3c", "property": "plasma frequency and Fermi velocity", "method": {"name": "r²SCAN", "program": "The DFT code and BoltzTraP2 26.3.1", "known_error": "In our tests on 28 metals, its plasma frequencies missed the measured ones by 13% in the median and were mostly too high, most of all in the magnets Fe and FeSn, at 1.7 and 2.6 times the measured."}, "notes": ["BoltzTraP2 interpolated the bands from 170 irreducible k-points. The sums over the Fermi surface are at 300 K, without spin–orbit coupling. The plasma frequency is Drude's, unscreened. All electrons are taken to have one mean free path λ, which isn't calculated. Correlations that make electrons heavier are left out.", "These are the figures of the magnetic order that is given, and can change much with that order.", "The remaining notes are on the crystal's structure and ground state.", "r²SCAN can give a metal moments that are too large, or that the real one lacks, and can choose the wrong order."], "caution": "The crystal's structure or ground state is in some doubt; see the notes after the results.", "values": {"plasma_frequency_eV": 0.34, "rms_fermi_velocity_1e5_m_per_s": 0.27, "resistivity_times_mean_free_path_1e-16_ohm_m2": 134, "lowest_plasma_frequency_eV": 0.27, "highest_plasma_frequency_eV": 0.37, "resistivity_times_mean_free_path_along_best_axis_1e-16_ohm_m2": 122, "resistivity_times_mean_free_path_along_worst_axis_1e-16_ohm_m2": 169, "spin_polarisation_of_current_percent": -100}, "structure": {"cell": {"a": 10.004, "c": 12.887}, "sites": [["K", "6a", 0, 0, 0.25], ["K", "18e", 0.3714, 0, 0.25], ["Na", "6b", 0, 0, 0], ["F", "36f", 0.0199, 0.1902, 0.3954]], "relaxed_in": "r²SCAN", "starting_structure": "a calculated one from the Alexandria database"}, "ground_state": {"method": "r²SCAN", "program": "dft", "energy_above_hull_meV_per_atom": 49, "magnetic_order": "ferromagnetic", "kind_of_order_is_decided_in_this_method": false}, "notes_on_the_results": {"notes": ["The plasma frequency is 0.37 eV in the ab plane and 0.27 along c, with a root mean square of 0.34.", "The resistivity times λ is 122 × 10⁻¹⁶ Ω m² in the ab plane and 169 along c, with a harmonic mean of 134.", "The mean plasma frequency is 0.00 eV for the majority spin and 0.34 eV for the minority spin, which add in squares. In these sums the two spins have 0.00 and 1.04 states per eV and atom. With one relaxation time, the current's spin polarisation is 100%, in favour of the minority spin.", "The remaining notes are on the crystal's structure and ground state.", "The magnetic order is undecided, since the lowest states are too close to rank with confidence.", "The ground state's Fermi level lies less than 0.1 eV below a gap of about 7.1 eV, with 2 holes between them for every 22 atoms. The crystal's carriers and moments are those of holes in its anions' p bands. A functional without exact exchange spreads such holes too far, and so can a hybrid on the same symmetric structure. A real crystal would probably trap them, on single anions or in bonds between two, and not be a magnetic metal."]}, "run_times": {"this_property": ["r²SCAN single point with band energies, 5 runs (22 atoms, 256 k-points, spin-polarised): from 33 s (bands at 35 k-points) to 2.1 min (bands at 320 k-points) on 16 vCPUs, summing to 5.1 min.", "BoltzTraP2, band interpolation and Boltzmann transport, 3 runs (22 atoms, 13 bands): from 3 s (35 irreducible k-points) to 4 s (170 irreducible k-points) on 4 vCPUs (AMD EPYC), summing to 11 s.", "Together these used 83 vCPU-minutes."]}}